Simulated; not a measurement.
{"formula": "CaY3Ti4O12", "space_group": "P1", "property": "surface energy and band edges", "of": {"face": "(1 0 0)", "terminations": ["2 O, with O at 0.51 Å and Y at 0.95 Å beneath it as cut", "2 O, with O at 0.46 Å and Y at 0.98 Å beneath it as cut"]}, "method": {"name": "r²SCAN+U (U = 1.4 eV on Ti) on a slab", "program": "dft"}, "notes": ["The cut breaks 11.6 Y–O (2.24 to 2.51 Å), 9.3 Ti–O (1.99 to 2.10 Å) and 2.3 Ca–O (2.29 Å) bonds per nm², for the two new faces together.", "The slab's two sides differ, so its energy and stress are their means, and any pair of numbers is in the order of the terminations.", "With a U, the d or f electrons at a face may have several states, and no other was sought.", "The slab is bare and stoichiometric. A learned potential (PET-OMat) chose its cut.", "The remaining notes are on the crystal's structure and ground state.", "r²SCAN+U can choose the wrong magnetic order, or give one to a crystal that really has none.", "A U can give moments to a compound with one d electron that really has none, as it does the metal SrVO₃, and VO₂, whose ions really pair.", "With a U, an order of the d orbitals can distort a crystal far more than it really does."], "caution": "Some of these results are doubtful; see the notes after them.", "structure": {"cell": {"a": 5.355, "b": 5.631, "c": 7.667, "alpha": 89.85, "beta": 89.94, "gamma": 89.98}, "sites": [["Ca", "1a", 0, 0, 0], ["Y", "1a", 0.4662, 0.5074, 0.9986], ["Y", "1a", 0.5052, 0.3702, 0.5043], ["Y", "1a", 0.968, 0.8672, 0.5053], ["Ti", "1a", 0.4833, 0.9393, 0.7532], ["Ti", "1a", 0.4843, 0.9397, 0.249], ["Ti", "1a", 0.9883, 0.4352, 0.7537], ["Ti", "1a", 0.9877, 0.4359, 0.2501], ["O", "1a", 0.0998, 0.4756, 0.4961], ["O", "1a", 0.1874, 0.7451, 0.8003], ["O", "1a", 0.1966, 0.7422, 0.1983], ["O", "1a", 0.2998, 0.2571, 0.7993], ["O", "1a", 0.3094, 0.2428, 0.1979], ["O", "1a", 0.3671, 0.9809, 0.495], ["O", "1a", 0.5866, 0.8998, 0.0111], ["O", "1a", 0.6792, 0.6468, 0.3174], ["O", "1a", 0.6844, 0.6281, 0.6989], ["O", "1a", 0.7817, 0.1301, 0.3178], ["O", "1a", 0.7869, 0.1276, 0.6937], ["O", "1a", 0.8704, 0.4063, 0.0095]], "relaxed_in": "r²SCAN+U (U = 1.4 eV on Ti)", "starting_structure": "a calculated one from the Materials Project", "slab": {"atoms": 60, "thickness_A": 16.1, "surface_cell": {"a": 5.63, "b": 7.67, "gamma": 90.2}}}, "values": {"mean_surface_energy_J_per_m2": null, "ionisation_energy_eV": null, "electron_affinity_eV": null}, "ground_state": {"method": "r²SCAN+U", "program": "dft", "energy_above_hull_meV_per_atom": 0, "magnetic_order": "ferrimagnetic", "kind_of_order_is_decided_in_this_method": false}, "notes_on_the_results": {"notes": ["Those differ slightly, which adds to the error of any difference between the runs, and can by itself fail a check.", "As cut, the slab has an electric field inside, from a polar cut or from charge that passes between its sides, and it wasn't relaxed. Another termination of this face needn't have one. Such a field tilts a slab's levels, and makes its energy depend on its thickness. So its figures are unreliable, and none is given as a value.", "The remaining notes are on the crystal's structure and ground state.", "The crystal's relaxation began in space group Pm with 20 atoms in the primitive cell, and didn't keep that symmetry.", "Against the structure on which the magnetic orders were first compared, the lowest one's relaxation shifts atoms by up to 0.09 Å."], "on_the_method": {"known_error": "None applies, since it gives no value."}}, "run_times": {"this_property": ["The learned potential PET-OMat, first guess at the structure, which DFT may not use (20 atoms): 8 s on 4 vCPUs (AMD EPYC).", "The learned potential PET-OMat, screening and relaxations of candidate slabs, 5 runs: from 66 s (at most 96 atoms, 1 face) to 7.3 min (at most 96 atoms, 15 faces) on 16 vCPUs, summing to 15 min.", "r²SCAN+U single point, 22 runs (spin-polarised): from 41 s (20 atoms, 144 k-points) to 61 min (60 atoms, 110 k-points, cell with vacuum) on 16 vCPUs, summing to 4.2 h.", "r²SCAN+U relaxation in a fixed cell, 6 runs (spin-polarised): from 76 s (20 atoms, 140 k-points, 8 steps) to 9.9 min (60 atoms, 35 k-points, cell with vacuum, 6 steps) on 16 vCPUs, summing to 36 min.", "r²SCAN+U relaxation in a fixed cell, with its SCF unconverged (60 atoms, 20 k-points, spin-polarised, cell with vacuum): 29 min on 16 vCPUs (Intel Xeon).", "r²SCAN+U relaxation in a fixed cell (60 atoms, 20 k-points, spin-polarised, cell with vacuum, 10 steps): 2.3 h on 32 vCPUs (Intel Xeon).", "r²SCAN+U relaxation in a fixed cell (60 atoms, 49 k-points, spin-polarised, cell with vacuum, 2 steps): 64 min on 16 vCPUs (Intel Xeon).", "r²SCAN+U single point, 3 runs (60 atoms, spin-polarised, cell with vacuum): from 49 min to 58 min (both of those: 80 k-points) on 32 vCPUs (Intel Xeon), summing to 2.6 h.", "r²SCAN+U single point, 2 runs (60 atoms, 20 k-points, spin-polarised, cell with vacuum): 23 to 34 min each on 16 vCPUs (Intel Xeon).", "HSE06 single point with band energies (20 atoms, 32 k-points, bands at 3 k-points, spin-polarised): 2.5 min on 16 vCPUs (AMD EPYC).", "r²SCAN+U single point with band energies, 2 runs (20 atoms, bands at 1 k-point, spin-polarised): 21 s (32 k-points) and 39 s (80 k-points) on 16 vCPUs (Intel Xeon).", "HSE06 single point, 2 runs (40 atoms, spin-polarised, cell with vacuum): 1.8 h (12 k-points) and 5.2 h (16 k-points) on 16 vCPUs (Intel Xeon).", "Together these used 390 vCPU-hours.", "These runs were for 8 cuts of its faces together."]}}